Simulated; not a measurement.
{"formula": "Na2CaPbF6", "space_group": "R3", "property": "refractive index and optical absorption", "method": {"name": "r²SCAN with spin–orbit coupling, by independent particles, with the shift that would give HSE06's gap without the coupling, and without excitons, local fields or phonons", "program": "dft", "known_error": "In our tests it missed 15 measured gaps of compounds of Tl, Pb or Bi by 0.4 eV on average, mostly too low, and eight refractive indices were 4% too high."}, "notes": ["Each transition is smeared by 0.1 eV, which limits how well an onset is placed.", "In our tests on five halides of Tl or Pb, HSE06's gap with the coupling was 0.4 to 1.0 eV narrower than the measured one.", "The remaining notes are on the crystal's structure and ground state.", "Without spin–orbit coupling, the gap in r²SCAN of a halide of Tl or Pb is typically about 10% too narrow.", "With spin–orbit coupling a gap in r²SCAN is usually too narrow, so it needn't be nearer the real one than the gap without."], "values": {"refractive_index_at_long_wavelengths": 1.55, "electronic_permittivity": 2.39, "refractive_index_at_589_nm": 1.56, "refractive_index_at_589_nm_by_polarisation": {"across c": 1.57, "along c": 1.56}, "birefringence_at_long_wavelengths": 0.006, "birefringence_at_589_nm": 0.006, "abbe_number": 40, "onset_of_direct_absorption_at_1_per_μm_eV": 5.79, "onset_above_band_gap_eV": 0.01, "onset_of_direct_absorption_at_10_per_μm_eV": 5.91, "direct_absorption_at_589_nm_per_μm": 0, "efficiency_of_an_ideal_solar_cell_0.5_μm_thick_by_direct_absorption_percent": 0.0}, "structure": {"cell": {"a": 5.915, "c": 15.099}, "sites": [["Na", "3a", 0, 0, 0], ["Na", "3a", 0, 0, 0.4962], ["Ca", "3a", 0, 0, 0.7088], ["Pb", "3a", 0, 0, 0.2182], ["F", "9b", 0.0367, 0.2955, 0.6048], ["F", "9b", 0.0386, 0.6708, 0.7705]], "relaxed_in": "r²SCAN", "starting_structure": "a calculated one from the Alexandria database"}, "ground_state": {"method": "r²SCAN", "program": "dft", "energy_above_hull_meV_per_atom": 51, "magnetic_order": "none"}, "notes_on_the_results": {"notes": ["Every transition is moved up by 0.92 eV, which without the coupling would make the least direct gap 6.18 eV, as in HSE06. The coupling narrows r²SCAN's least direct gap by 0.38 eV, to 4.88 eV, which the shift makes 5.79 eV. It narrows r²SCAN's band gap by 0.38 eV, and the same change turns the 6.17 eV in HSE06 into 5.79 eV.", "The polarisations' onsets lie close together: their spread, from where one reaches 1 per μm to where all do, is 0.01 eV.", "Up to 13 eV, the mean ε₂, smoothed by 0.1 eV, has 5 peaks, of which the lowest in energy and the most prominent are 3.2 at 6.2 eV, 3.2 at 8.1 eV, 2.1 at 9.6 eV and 1.4 at 12.3 eV.", "Without the coupling, by the same functional and shift, absorption would reach 1 per μm at 6.18 eV, which is 0.01 eV above its band gap of 6.17 eV; the spread between polarisations would be 0.37 eV; the index at 589 nm would be 1.55; the Abbe number would be 45.1; a film's efficiency would be 0.0%."]}, "run_times": {"this_property": ["r²SCAN single point (10 atoms, 4×4×4 k-mesh): 9 s on 4 vCPUs (Intel Xeon).", "HSE06 single point with band energies (10 atoms, 50 k-points, bands at 4 k-points): 23 s on 16 vCPUs (Intel Xeon).", "r²SCAN+SOC single point with band energies (10 atoms, 4×4×4 k-mesh, with a search for the band edges over many further k-points): 9 s on 16 vCPUs (Intel Xeon).", "r²SCAN+SOC single point with independent-particle optics (10 atoms, 98 k-points, 6,272-point k-mesh for the optics, 160 bands): 13 min on 16 vCPUs (Intel Xeon).", "r²SCAN single point with independent-particle optics (10 atoms, 98 k-points, 6,272-point k-mesh for the optics, 80 bands): 2.3 min on 16 vCPUs (Intel Xeon).", "r²SCAN single point with independent-particle optics (10 atoms, 5×5×5 k-mesh, 80 bands, k·p interpolation between the k-points): 39 s on 4 vCPUs (Intel Xeon).", "Together these used 4.2 vCPU-hours."]}}